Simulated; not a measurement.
{"property": "formation energy and charge levels of a defect in a 2D semiconductor or insulator", "host": "monolayer WSSe (Janus 2H)", "formula": "WSSe", "defect": "an adatom of Al on the S face", "symbol": "Al_ad", "series": ["Adatoms on the S face, in monolayer WSSe, with what is put in changing", "Monolayers with Al as an adatom, with the host changing"], "method": "Plane-wave PAW DFT in our DFT code, on a free-standing monolayer that repeats only in its plane, with no symmetry and no vibrations. r²SCAN+rVV10 made 77 rough relaxations in a cell of 48 sites at one k-point, from different sites, remade bonds, random moves and net spins, and from the lowest neutral shapes among 120 relaxations in the learned potential PET-MAD and in another. r²SCAN+rVV10 relaxed the lowest few at each charge in the main cell of 108 sites at Γ, and HSE06, which has no dispersion here, relaxed the lowest few of those, and each charge's shape at the next. r²SCAN+rVV10 also tried HSE06's lowest. rev-vdW-DF2 relaxed only r²SCAN+rVV10's lowest, or failing that HSE06's. Each of these three functionals has its own lattice, which is held. Forces were brought under 0.025 eV/Å. The charges from −2 to +2 were tried. The screened hybrid is a single point on HSE06's structure. It is r²SCAN with a share of exact exchange that follows the sheet's calculated screening, from 7% at short range to 100% at long range. Spin–orbit coupling is only in the values that name it, which are single points with any moment along the normal. Each listed charge's lowest state in the main cell was tested by our DFT code's search for lower electronic states. A charged cell is corrected to a lone defect by our own form of the dielectric-slab correction (after Komsa and others, Phys. Rev. X 4, 031044), with r²SCAN+rVV10's static polarisabilities and the far atoms' potentials.", "lab_check_and_known_error": "This kind missed its lab check for levels, sites and ionisation energies, and passed it for the type of doping. The levels were measured by tunnelling in Mo and W dichalcogenides on substrates, while these sheets are free, and are themselves uncertain by 0.1 to 0.35 eV. With spin–orbit shifts added, HSE06's one-electron levels missed 21 measured depths by 0.30 eV on average (14% of the gap, against a mark of 10%), mostly by being shallower, and ordered 87% of clearly different pairs rightly. Its charge transition levels missed 12 by 0.29 eV (15%), the screened hybrid's by 0.27 (14%), and both ordered only 55% rightly. HSE06 had the measured type of doping in 24 of 26 cases, and the site, shape or spin in 10 of 14, some of them measured on thicker crystals, and two hosts' ionisation energies missed by 3% on average. Before doubtful measurements were set aside those were 25 of 29, 10 of 15 and, for three hosts, 6%. No formation energy was checked against a measurement. In r²SCAN+rVV10, and mostly in Mo and W dichalcogenides, a cell about twice as large moved formation energies and levels by 0.02 eV on average (under 1% of the mean energy or gap), though a shallow carrier's can move by 0.2. In that functional VASP repeated 49 formation energies to 0.02 eV on average (0.7% of their mean size), and 99 levels to under 0.01 eV (0.3% of the gap). In 59 cases from across this kind, a search with three times the starts found an HSE06 state that was over 0.1 eV lower (4% of a typical gap) at 10 of 195 charges, by up to 0.85 eV, though at none in a Mo or W dichalcogenide.", "definitions": "A defect counts as named while its guests stay near their sites and no other atom leaves its own by most of a bond. Other defects of the same atoms, such as swaps, weren't searched in full. Charge transition levels are thermodynamic, between the lowest shapes and spins found at each charge, and include the weakly screened energy of charging a sheet in vacuum. Of the band gaps, only the screened hybrid's and G₀W₀'s have that energy too, so a level just beyond another method's edge (a negative depth) can be inside a free sheet's gap. The screened hybrid's depths can be a few tenths of an eV too large, as its gap is mostly wider than G₀W₀'s and lacks spin–orbit coupling. A substrate or a dielectric would narrow the gap, and make donors and acceptors shallower. A carrier spreads over the cell if its mean weight on the outer half of the atoms is over 60% of that on all. A charge that is only such a carrier isn't counted, and a method that doesn't hold a charge has no value for its levels. A defect that is positive at mid-gap acts as a donor, and one that is negative as an acceptor, while a neutral one may still be a deep trap. There two charges are given where a level lies within 0.1 eV, and a neutral defect's spread carrier counts as given up. The screening length is 2π times the in-plane polarisability. One-electron levels are Kohn–Sham eigenvalues above that method's valence band, aligned by the far atoms with no charge correction. They're among the ten bands on either side of the last filled one, less those that spread over the cell. Without spin or spin–orbit coupling each holds two electrons. HSE06's solid reservoirs have r²SCAN+rVV10's cells, which are scaled to its own minimum unless they hold layers, chains or molecules. In a limit that is rich in one of the host's elements, the monolayer sets the other's, and no further compound is considered. A method in which the monolayer is unstable against its elements has no such limits. Heights count from the bent sheet, and nearest atoms are in Å from the defect's middle, with z along the normal. Moments are Hirshfeld's. A small v is a vacancy.", "notes": ["In r²SCAN+rVV10 the level to the charge +2 lies well inside the valence band, and isn't listed.", "At the charge -2, r²SCAN+rVV10 didn't hold a further electron at the defect.", "In the screened hybrid the charge -1 is stable over less than 0.15 eV, which is within the method's error."], "host_values": {"vacuum": "Energies count from the mean of the two faces' vacuum levels. In HSE06 that of the S face, at positive z, lies 0.74 eV above the Se face's.", "lattice_constants_Å": {"HSE06": [3.222], "r²SCAN+rVV10": [3.234], "rev-vdW-DF2": [3.238]}, "bonds_in_HSE06_Å": {"W–S": [2.41], "W–Se": [2.52]}, "band_gap_eV": {"HSE06": 2.24, "screened hybrid": 2.76, "r²SCAN+rVV10": 1.85, "rev-vdW-DF2": 1.74, "r²SCAN+rVV10 with spin–orbit coupling": 1.58, "G₀W₀ from r²SCAN, on HSE06's structure": 2.54}, "valence_band_from_the_vacuum_eV": {"HSE06": -5.82, "screened hybrid": -6.12, "r²SCAN+rVV10": -5.67, "rev-vdW-DF2": -5.64, "r²SCAN+rVV10 with spin–orbit coupling": -5.43}, "static_screening_length_in_r²SCAN+rVV10_Å": 41.2, "formation_energy_eV_per_formula_unit": {"HSE06": -2.31, "r²SCAN+rVV10": -2.05, "rev-vdW-DF2": -1.95}}, "formation_energy_when_neutral_eV": {"caution": "Some of these results are doubtful; see the notes after them.", "from fcc Al": {"HSE06": 2.35, "r²SCAN+rVV10": 2.34, "rev-vdW-DF2": 1.93}, "notes_on_the_results": {"caution": ["A carrier spreads over the cell, so this value depends on the cell's size. In r²SCAN+rVV10 it moves by +0.22 eV from Γ to the zone's boundary."]}}, "energy_released_as_the_free_neutral_atom_joins_the_sheet_eV": {"HSE06": 1.08, "r²SCAN+rVV10": 1.4, "rev-vdW-DF2": 1.42}, "charge_with_the_Fermi_level_at_mid_gap": {"HSE06": "+1", "screened hybrid": "+1", "r²SCAN+rVV10": "+1", "rev-vdW-DF2": "+1"}, "charges_stable_within_the_gap": {"HSE06": [1, 0], "screened hybrid": [1, 0, -1]}, "charge_transition_levels": [{"transition": "(+1/0)", "caution": "Some of these results are doubtful; see the notes after them.", "from_the_vacuum_eV": {"HSE06": -4.08, "screened hybrid": -4.14, "r²SCAN+rVV10": -4.25, "rev-vdW-DF2": -4.34, "r²SCAN+rVV10 with spin–orbit coupling": -4.27}, "above_the_valence_band_eV": {"HSE06": 1.73, "screened hybrid": 1.97, "r²SCAN+rVV10": 1.42, "rev-vdW-DF2": 1.3, "r²SCAN+rVV10 with spin–orbit coupling": 1.15}, "below_the_conduction_band_eV": {"HSE06": 0.5, "screened hybrid": 0.79, "r²SCAN+rVV10": 0.43, "rev-vdW-DF2": 0.44, "r²SCAN+rVV10 with spin–orbit coupling": 0.43}, "notes_on_the_results": {"caution": ["A carrier spreads over the cell, so this is a shallow, band-like level whose depth is mostly set by the cell's size, above all in the screened hybrid. In r²SCAN+rVV10 it moves by +0.22 eV from Γ to the zone's boundary."]}}, {"transition": "(0/-1)", "caution": "Some of these results are doubtful; see the notes after them.", "from_the_vacuum_eV": {"HSE06": -3.29, "screened hybrid": -3.36, "r²SCAN+rVV10": -3.38, "rev-vdW-DF2": -3.58, "r²SCAN+rVV10 with spin–orbit coupling": -3.4}, "above_the_valence_band_eV": {"HSE06": 2.52, "screened hybrid": 2.75, "r²SCAN+rVV10": 2.28, "rev-vdW-DF2": 2.06, "r²SCAN+rVV10 with spin–orbit coupling": 2.02}, "below_the_conduction_band_eV": {"HSE06": -0.28, "screened hybrid": 0.01, "r²SCAN+rVV10": -0.43, "rev-vdW-DF2": -0.32, "r²SCAN+rVV10 with spin–orbit coupling": -0.44}, "notes_on_the_results": {"caution": ["A carrier spreads over the cell at one of the two charges, so this value depends on the cell's size. In r²SCAN+rVV10 it moves by -0.17 eV from Γ to the zone's boundary. At the charge -1 the carrier is lower when spread over the cell in HSE06 and r²SCAN+rVV10, where a higher state that holds it is counted."]}}], "agreement_of_the_methods": "HSE06, r²SCAN+rVV10 and rev-vdW-DF2 agree on the sign of the formation energy from the elements, and span 0.42 eV, or 18% of the largest. HSE06, screened hybrid, r²SCAN+rVV10 and rev-vdW-DF2 agree on its charge at mid-gap. From the vacuum, the 4 functionals' (+1/0) levels span 0.26 eV, or 12% of HSE06's gap. From the vacuum, the 4 functionals' (0/-1) levels span 0.29 eV, or 13% of HSE06's gap.", "states": [{"charge": 1, "method": "HSE06", "net_spin_μB": 0, "structure": "One Al lies 1.91 Å beyond the sheet's outer plane of atoms, in line with a site of W along the normal, with 3 S at 2.68 Å and 1 W at 3.42 Å.", "Bader_charges_e": ["Al +0.94"], "one_electron_levels_in_the_gap_eV": {"HSE06": [], "r²SCAN+rVV10 with spin–orbit coupling": []}, "charge_correction_eV": 0.87, "nearest_atoms": ["Al 0.00 0.00 3.54", "S 0.00 1.89 1.64", "S 1.64 -0.95 1.64", "S -1.64 -0.95 1.64", "W 0.00 0.00 0.12"], "next_states_found": [{"higher_by_eV": {"HSE06": 0.23}, "net_spin_μB": 0, "structure": "One Al lies 2.02 Å beyond the sheet's outer plane of atoms, in a hollow, with 3 S at 2.75 Å."}]}, {"charge": 0, "method": "HSE06", "net_spin_μB": 1, "structure": "One Al lies 1.81 Å beyond the sheet's outer plane of atoms, in line with a site of W along the normal, with 3 S at 2.63 Å and 1 W at 3.31 Å.", "largest_moments_μB": ["W 0.19", "W 0.08", "W 0.08", "W 0.08", "W 0.06", "W 0.06", "W 0.06"], "Bader_charges_e": ["Al +0.94"], "electrons_spread_over_the_cell": 1, "one_electron_levels_in_the_gap_eV": {"HSE06": [], "r²SCAN+rVV10 with spin–orbit coupling": []}, "nearest_atoms": ["Al 0.00 0.00 3.45", "S 0.00 1.90 1.64", "S 1.65 -0.95 1.64", "S -1.65 -0.95 1.64", "W 0.00 0.00 0.14"]}, {"charge": -1, "method": "HSE06", "net_spin_μB": 0, "structure": "One Al lies 1.80 Å beyond the sheet's outer plane of atoms, in line with a site of W along the normal, with 3 S at 2.56 (×2) and 2.63 Å and 1 W at 3.35 Å.", "Bader_charges_e": ["Al +0.91"], "one_electron_levels_in_the_gap_eV": {"HSE06": ["0.04: filled, 47% on W, 27% on S, 17% on Al, 9% on Se", "0.21: filled, 63% on W, 19% on S, 15% on Se", "1.69: filled, 59% on W, 21% on Se, 17% on S"], "r²SCAN+rVV10 with spin–orbit coupling": ["1.34 (×2): filled"]}, "charge_correction_eV": 0.75, "nearest_atoms": ["Al 0.00 0.00 3.43", "S 1.51 -0.93 1.58", "S -0.05 1.77 1.58", "S -1.80 -1.04 1.81", "W -0.33 -0.19 0.11"], "next_states_found": [{"higher_by_eV": {"HSE06": 0.03}, "net_spin_μB": 0, "structure": "One Al lies 1.76 Å beyond the sheet's outer plane of atoms, in line with a site of W along the normal, with 3 S at 2.54 (×2) and 2.67 Å and 1 W at 3.28 Å. Of the host's atoms, these have drawn together: W–W from 3.22 to 2.83 Å."}]}], "run_times": ["r²SCAN+rVV10 single point in our DFT code (48 atoms): 16 s on 4 vCPUs (AMD EPYC).", "r²SCAN+rVV10 rough relaxations of the search, up to eight in turn, in our DFT code, 14 runs (49 atoms): 97 to 5,066 s each on 4 vCPUs (AMD EPYC 9755).", "relaxations with a learned potential, and not DFT (49 atoms): 8 s on one shared H100.", "relaxations with the learned potential PET-MAD, and not DFT (49 atoms): 109 s on 16 vCPUs (AMD EPYC).", "r²SCAN+rVV10 single point in our DFT code, 5 runs (108 to 109 atoms): 33 to 249 s each on 16 vCPUs (AMD EPYC, AMD EPYC 9755, Intel Xeon 6975P-C).", "r²SCAN+rVV10 relaxation in our DFT code, 9 runs (109 atoms): 62 to 377 s each on 16 vCPUs (AMD EPYC 9755, Intel Xeon 6975P-C).", "HSE06 single point in our DFT code (108 atoms): 14 s on one H200.", "HSE06 relaxation in our DFT code, 7 runs (109 atoms): 14 to 24 s each on one H100.", "HSE06 search for a lower electronic state in our DFT code, 3 runs (109 atoms): 44 to 74 s each on one H100.", "r²SCAN+rVV10 search for a lower electronic state in our DFT code, 3 runs (109 atoms): 409 to 580 s each on 16 vCPUs (AMD EPYC 9755, Intel Xeon 6975P-C).", "screened hybrid single point in our DFT code (108 atoms): 34 s on one H200.", "screened hybrid single point with a search for a lower electronic state in our DFT code, 3 runs (109 atoms): 36 to 115 s each on one H100.", "rev-vdW-DF2 single point in our DFT code (108 atoms): 26 s on 16 vCPUs (AMD EPYC).", "rev-vdW-DF2 relaxation with a search for a lower electronic state in our DFT code, 3 runs (109 atoms): 93 to 300 s each on 16 vCPUs (Intel Xeon 6975P-C, Intel Xeon Platinum 8488C).", "r²SCAN+rVV10 spin–orbit single point in our DFT code (108 atoms): 15 s on one H200.", "r²SCAN+rVV10 spin–orbit single point with a search for a lower electronic state in our DFT code, 3 runs (109 atoms): 19 to 43 s each on one H100."]}